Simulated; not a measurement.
{"series": "A molecule breaks one of a surface atom's bonds (the proton's relay: none; the surface: β-Si₃N₄(0001) with 6.0 NH₂ and 6.0 NH per nm²; the site: 1; the bond: to *NH (a back bond); the atom's end groups: H; the atom's bonds to the solid: 3)", "what_changes": "the etchant", "about": "These values are gathered from the members' own records, and the series may have further members that aren't given here. A pair of members is compared in the methods that have both. The methods disagree on it if two put it in opposite orders, each by more than any stated margin, and it's otherwise too close to tell if one is within that margin. Signs are counted likewise. A percentage is null where the mean size is within the margin. Agreement between methods doesn't show that they're right.", "quantities": [{"quantity": "the barrier from the lowest earlier minimum on the surface to the saddle, in eV", "methods_and_checks": ["Plane-wave PAW DFT on slabs in VASP 6.6.1, with no zero-point terms. A learned potential proposed the structures, r²SCAN+rVV10 converged them, and any other method is a single point on those. Where 17 saddles from the same search were set against experiments, mostly for small molecules on silicon and metals, r²SCAN+rVV10's energy from the gas was off by 0.38 eV on average (70% of their mean size), and too low in 16. Against seven measured activation energies of eliminations from silanes, halodisilanes and germanes in the gas, r²SCAN+rVV10 with zero-point terms was off by 0.18 eV on average (8%), and missed our mark on the changes between like reactions (0.28 eV off, or about 100% of their mean size). On those molecules ωB97M-V (7%) and CCSD(T) (5%) met our marks. The highest step of one atom's removal didn't predict the measured activation energies of eight whole etches of Si and SiO₂, and missed our mark. Three of those, all by halogens or their atoms, had a stage for which no path to a stable product was found, and the other five were off by 0.8 eV on average (about 80%). These checks, and any counts of repeated searches, are from calculations in our DFT code, another code. The quickest 26 of 28 steps that were searched afresh in both codes had the same sort of outcome, though in one a search found only a part of the path. Their r²SCAN+rVV10 barriers and other energies differed by a mean 0.018 eV (under 2%), and by at most 0.05 eV but for two reaction energies (0.13 and 0.28 eV), whose searches probably found different products. The other 2 weren't compared. RPBE has no dispersion term, so can put a state that dispersion binds, as it does a large adsorbed molecule, far too high. The methods' agreement is therefore also counted without it. A value “on a cluster” is a hybrid's on the slab, corrected to the named method on a cluster that is cut from it, and so isn't independent of that hybrid's."], "members": [{"member": "HF", "note": "Its own record lists a doubt. The bond may stay as a dative one, so this is an addition across it.", "r²SCAN+rVV10": 1.19, "CCSD(T) on a cluster": 1.34, "HSE06-D3(BJ)": 1.22, "rev-vdW-DF2": 1.12, "RPBE": 1.17, "ωB97M-V on a cluster": 1.22}, {"member": "H₂O", "note": "Its own record lists a doubt. The bond may stay as a dative one, so this is an addition across it.", "r²SCAN+rVV10": 1.72, "CCSD(T) on a cluster": 1.93, "HSE06-D3(BJ)": 1.76, "rev-vdW-DF2": 1.64, "RPBE": 1.88, "ωB97M-V on a cluster": 1.85}], "agreement": {"margin": 0.03, "all methods but CCSD(T) on a cluster and RPBE and ωB97M-V on a cluster": {"on_each_member's_sign": {"agree": 2, "disagree": 0}, "on_each_pair's_order": {"agree": 1, "disagree": 0}}, "all methods": {"on_each_member's_sign": {"agree": 2, "disagree": 0}, "on_each_pair's_order": {"agree": 1, "disagree": 0}}, "HSE06-D3(BJ) against r²SCAN+rVV10": {"on_each_member's_sign": {"agree": 2, "disagree": 0}, "on_each_pair's_order": {"agree": 1, "disagree": 0}, "mean_difference": 0.035, "mean_absolute_difference_as_percent_of_the_mean_size": 2.4, "mean_absolute_difference_in_changes_between_members_as_percent_of_their_mean_size": 1.9}, "rev-vdW-DF2 against r²SCAN+rVV10": {"on_each_member's_sign": {"agree": 2, "disagree": 0}, "on_each_pair's_order": {"agree": 1, "disagree": 0}, "mean_difference": -0.075, "mean_absolute_difference_as_percent_of_the_mean_size": 5.2, "mean_absolute_difference_in_changes_between_members_as_percent_of_their_mean_size": 1.9}, "CCSD(T) on a cluster against r²SCAN+rVV10": {"on_each_member's_sign": {"agree": 2, "disagree": 0}, "on_each_pair's_order": {"agree": 1, "disagree": 0}, "mean_difference": 0.18, "mean_absolute_difference_as_percent_of_the_mean_size": 12.4, "mean_absolute_difference_in_changes_between_members_as_percent_of_their_mean_size": 11.3}, "RPBE against r²SCAN+rVV10": {"on_each_member's_sign": {"agree": 2, "disagree": 0}, "on_each_pair's_order": {"agree": 1, "disagree": 0}, "mean_difference": 0.07, "mean_absolute_difference_as_percent_of_the_mean_size": 6.2, "mean_absolute_difference_in_changes_between_members_as_percent_of_their_mean_size": 34.0}, "ωB97M-V on a cluster against r²SCAN+rVV10": {"on_each_member's_sign": {"agree": 2, "disagree": 0}, "on_each_pair's_order": {"agree": 1, "disagree": 0}, "mean_difference": 0.08, "mean_absolute_difference_as_percent_of_the_mean_size": 5.5, "mean_absolute_difference_in_changes_between_members_as_percent_of_their_mean_size": 18.9}}}, {"quantity": "the largest rise on the whole way from the reactants to the products, any desorption included, in eV", "methods_and_checks": ["Plane-wave PAW DFT on slabs in VASP 6.6.1, with no zero-point terms. A learned potential proposed the structures, r²SCAN+rVV10 converged them, and any other method is a single point on those. Where 17 saddles from the same search were set against experiments, mostly for small molecules on silicon and metals, r²SCAN+rVV10's energy from the gas was off by 0.38 eV on average (70% of their mean size), and too low in 16. Against seven measured activation energies of eliminations from silanes, halodisilanes and germanes in the gas, r²SCAN+rVV10 with zero-point terms was off by 0.18 eV on average (8%), and missed our mark on the changes between like reactions (0.28 eV off, or about 100% of their mean size). On those molecules ωB97M-V (7%) and CCSD(T) (5%) met our marks. The highest step of one atom's removal didn't predict the measured activation energies of eight whole etches of Si and SiO₂, and missed our mark. Three of those, all by halogens or their atoms, had a stage for which no path to a stable product was found, and the other five were off by 0.8 eV on average (about 80%). These checks, and any counts of repeated searches, are from calculations in our DFT code, another code. The quickest 26 of 28 steps that were searched afresh in both codes had the same sort of outcome, though in one a search found only a part of the path. Their r²SCAN+rVV10 barriers and other energies differed by a mean 0.018 eV (under 2%), and by at most 0.05 eV but for two reaction energies (0.13 and 0.28 eV), whose searches probably found different products. The other 2 weren't compared. RPBE has no dispersion term, so can put a state that dispersion binds, as it does a large adsorbed molecule, far too high. The methods' agreement is therefore also counted without it. A value “on a cluster” is a hybrid's on the slab, corrected to the named method on a cluster that is cut from it, and so isn't independent of that hybrid's."], "members": [{"member": "HF", "note": "Its own record lists a doubt. The bond may stay as a dative one, so this is an addition across it.", "r²SCAN+rVV10": 1.19, "CCSD(T) on a cluster": 1.34, "HSE06-D3(BJ)": 1.22, "rev-vdW-DF2": 1.12, "RPBE": 1.17, "ωB97M-V on a cluster": 1.22}, {"member": "H₂O", "note": "Its own record lists a doubt. The bond may stay as a dative one, so this is an addition across it.", "r²SCAN+rVV10": 1.72, "CCSD(T) on a cluster": 1.93, "HSE06-D3(BJ)": 1.76, "rev-vdW-DF2": 1.64, "RPBE": 1.88, "ωB97M-V on a cluster": 1.85}], "agreement": {"margin": 0.03, "all methods but CCSD(T) on a cluster and RPBE and ωB97M-V on a cluster": {"on_each_member's_sign": {"agree": 2, "disagree": 0}, "on_each_pair's_order": {"agree": 1, "disagree": 0}}, "all methods": {"on_each_member's_sign": {"agree": 2, "disagree": 0}, "on_each_pair's_order": {"agree": 1, "disagree": 0}}, "HSE06-D3(BJ) against r²SCAN+rVV10": {"on_each_member's_sign": {"agree": 2, "disagree": 0}, "on_each_pair's_order": {"agree": 1, "disagree": 0}, "mean_difference": 0.035, "mean_absolute_difference_as_percent_of_the_mean_size": 2.4, "mean_absolute_difference_in_changes_between_members_as_percent_of_their_mean_size": 1.9}, "rev-vdW-DF2 against r²SCAN+rVV10": {"on_each_member's_sign": {"agree": 2, "disagree": 0}, "on_each_pair's_order": {"agree": 1, "disagree": 0}, "mean_difference": -0.075, "mean_absolute_difference_as_percent_of_the_mean_size": 5.2, "mean_absolute_difference_in_changes_between_members_as_percent_of_their_mean_size": 1.9}, "CCSD(T) on a cluster against r²SCAN+rVV10": {"on_each_member's_sign": {"agree": 2, "disagree": 0}, "on_each_pair's_order": {"agree": 1, "disagree": 0}, "mean_difference": 0.18, "mean_absolute_difference_as_percent_of_the_mean_size": 12.4, "mean_absolute_difference_in_changes_between_members_as_percent_of_their_mean_size": 11.3}, "RPBE against r²SCAN+rVV10": {"on_each_member's_sign": {"agree": 2, "disagree": 0}, "on_each_pair's_order": {"agree": 1, "disagree": 0}, "mean_difference": 0.07, "mean_absolute_difference_as_percent_of_the_mean_size": 6.2, "mean_absolute_difference_in_changes_between_members_as_percent_of_their_mean_size": 34.0}, "ωB97M-V on a cluster against r²SCAN+rVV10": {"on_each_member's_sign": {"agree": 2, "disagree": 0}, "on_each_pair's_order": {"agree": 1, "disagree": 0}, "mean_difference": 0.08, "mean_absolute_difference_as_percent_of_the_mean_size": 5.5, "mean_absolute_difference_in_changes_between_members_as_percent_of_their_mean_size": 18.9}}}, {"quantity": "the saddle's energy from the gas, in eV", "methods_and_checks": ["Plane-wave PAW DFT on slabs in VASP 6.6.1, with no zero-point terms. A learned potential proposed the structures, r²SCAN+rVV10 converged them, and any other method is a single point on those. Where 17 saddles from the same search were set against experiments, mostly for small molecules on silicon and metals, r²SCAN+rVV10's energy from the gas was off by 0.38 eV on average (70% of their mean size), and too low in 16. Against seven measured activation energies of eliminations from silanes, halodisilanes and germanes in the gas, r²SCAN+rVV10 with zero-point terms was off by 0.18 eV on average (8%), and missed our mark on the changes between like reactions (0.28 eV off, or about 100% of their mean size). On those molecules ωB97M-V (7%) and CCSD(T) (5%) met our marks. The highest step of one atom's removal didn't predict the measured activation energies of eight whole etches of Si and SiO₂, and missed our mark. Three of those, all by halogens or their atoms, had a stage for which no path to a stable product was found, and the other five were off by 0.8 eV on average (about 80%). These checks, and any counts of repeated searches, are from calculations in our DFT code, another code. The quickest 26 of 28 steps that were searched afresh in both codes had the same sort of outcome, though in one a search found only a part of the path. Their r²SCAN+rVV10 barriers and other energies differed by a mean 0.018 eV (under 2%), and by at most 0.05 eV but for two reaction energies (0.13 and 0.28 eV), whose searches probably found different products. The other 2 weren't compared. RPBE has no dispersion term, so can put a state that dispersion binds, as it does a large adsorbed molecule, far too high. The methods' agreement is therefore also counted without it. A value “on a cluster” is a hybrid's on the slab, corrected to the named method on a cluster that is cut from it, and so isn't independent of that hybrid's."], "members": [{"member": "HF", "note": "Its own record lists a doubt. The bond may stay as a dative one, so this is an addition across it.", "r²SCAN+rVV10": 0.36, "CCSD(T) on a cluster": 0.62, "HSE06-D3(BJ)": 0.49, "rev-vdW-DF2": 0.35, "RPBE": 0.75, "ωB97M-V on a cluster": 0.48}, {"member": "H₂O", "note": "Its own record lists a doubt. The bond may stay as a dative one, so this is an addition across it.", "r²SCAN+rVV10": 1.09, "CCSD(T) on a cluster": 1.36, "HSE06-D3(BJ)": 1.19, "rev-vdW-DF2": 1.1, "RPBE": 1.74, "ωB97M-V on a cluster": 1.29}], "agreement": {"margin": 0.03, "all methods but CCSD(T) on a cluster and RPBE and ωB97M-V on a cluster": {"on_each_member's_sign": {"agree": 2, "disagree": 0}, "on_each_pair's_order": {"agree": 1, "disagree": 0}}, "all methods": {"on_each_member's_sign": {"agree": 2, "disagree": 0}, "on_each_pair's_order": {"agree": 1, "disagree": 0}}, "HSE06-D3(BJ) against r²SCAN+rVV10": {"on_each_member's_sign": {"agree": 2, "disagree": 0}, "on_each_pair's_order": {"agree": 1, "disagree": 0}, "mean_difference": 0.115, "mean_absolute_difference_as_percent_of_the_mean_size": 15.9, "mean_absolute_difference_in_changes_between_members_as_percent_of_their_mean_size": 4.1}, "rev-vdW-DF2 against r²SCAN+rVV10": {"on_each_member's_sign": {"agree": 2, "disagree": 0}, "on_each_pair's_order": {"agree": 1, "disagree": 0}, "mean_difference": 0.0, "mean_absolute_difference_as_percent_of_the_mean_size": 1.4, "mean_absolute_difference_in_changes_between_members_as_percent_of_their_mean_size": 2.7}, "CCSD(T) on a cluster against r²SCAN+rVV10": {"on_each_member's_sign": {"agree": 2, "disagree": 0}, "on_each_pair's_order": {"agree": 1, "disagree": 0}, "mean_difference": 0.265, "mean_absolute_difference_as_percent_of_the_mean_size": 36.6, "mean_absolute_difference_in_changes_between_members_as_percent_of_their_mean_size": 1.4}, "RPBE against r²SCAN+rVV10": {"on_each_member's_sign": {"agree": 2, "disagree": 0}, "on_each_pair's_order": {"agree": 1, "disagree": 0}, "mean_difference": 0.52, "mean_absolute_difference_as_percent_of_the_mean_size": 71.7, "mean_absolute_difference_in_changes_between_members_as_percent_of_their_mean_size": 35.6}, "ωB97M-V on a cluster against r²SCAN+rVV10": {"on_each_member's_sign": {"agree": 2, "disagree": 0}, "on_each_pair's_order": {"agree": 1, "disagree": 0}, "mean_difference": 0.16, "mean_absolute_difference_as_percent_of_the_mean_size": 22.1, "mean_absolute_difference_in_changes_between_members_as_percent_of_their_mean_size": 11.0}}}, {"quantity": "the adsorption energy, in eV", "methods_and_checks": ["Plane-wave PAW DFT on slabs in VASP 6.6.1, with no zero-point terms. A learned potential proposed the structures, r²SCAN+rVV10 converged them, and any other method is a single point on those. Where 17 saddles from the same search were set against experiments, mostly for small molecules on silicon and metals, r²SCAN+rVV10's energy from the gas was off by 0.38 eV on average (70% of their mean size), and too low in 16. Against seven measured activation energies of eliminations from silanes, halodisilanes and germanes in the gas, r²SCAN+rVV10 with zero-point terms was off by 0.18 eV on average (8%), and missed our mark on the changes between like reactions (0.28 eV off, or about 100% of their mean size). On those molecules ωB97M-V (7%) and CCSD(T) (5%) met our marks. The highest step of one atom's removal didn't predict the measured activation energies of eight whole etches of Si and SiO₂, and missed our mark. Three of those, all by halogens or their atoms, had a stage for which no path to a stable product was found, and the other five were off by 0.8 eV on average (about 80%). These checks, and any counts of repeated searches, are from calculations in our DFT code, another code. The quickest 26 of 28 steps that were searched afresh in both codes had the same sort of outcome, though in one a search found only a part of the path. Their r²SCAN+rVV10 barriers and other energies differed by a mean 0.018 eV (under 2%), and by at most 0.05 eV but for two reaction energies (0.13 and 0.28 eV), whose searches probably found different products. The other 2 weren't compared. RPBE has no dispersion term, so can put a state that dispersion binds, as it does a large adsorbed molecule, far too high. The methods' agreement is therefore also counted without it. A value “on a cluster” is a hybrid's on the slab, corrected to the named method on a cluster that is cut from it, and so isn't independent of that hybrid's."], "members": [{"member": "HF", "note": "Its own record lists a doubt. The bond may stay as a dative one, so this is an addition across it.", "r²SCAN+rVV10": -0.83, "CCSD(T) on a cluster": -0.72, "HSE06-D3(BJ)": -0.73, "rev-vdW-DF2": -0.77, "RPBE": -0.42, "ωB97M-V on a cluster": -0.74}, {"member": "H₂O", "note": "Its own record lists a doubt. The bond may stay as a dative one, so this is an addition across it.", "r²SCAN+rVV10": -0.62, "CCSD(T) on a cluster": -0.57, "HSE06-D3(BJ)": -0.57, "rev-vdW-DF2": -0.55, "RPBE": -0.14, "ωB97M-V on a cluster": -0.57}], "agreement": {"margin": 0.03, "all methods but CCSD(T) on a cluster and RPBE and ωB97M-V on a cluster": {"on_each_member's_sign": {"agree": 2, "disagree": 0}, "on_each_pair's_order": {"agree": 1, "disagree": 0}}, "all methods": {"on_each_member's_sign": {"agree": 2, "disagree": 0}, "on_each_pair's_order": {"agree": 1, "disagree": 0}}, "HSE06-D3(BJ) against r²SCAN+rVV10": {"on_each_member's_sign": {"agree": 2, "disagree": 0}, "on_each_pair's_order": {"agree": 1, "disagree": 0}, "mean_difference": 0.075, "mean_absolute_difference_as_percent_of_the_mean_size": 10.3, "mean_absolute_difference_in_changes_between_members_as_percent_of_their_mean_size": 23.8}, "rev-vdW-DF2 against r²SCAN+rVV10": {"on_each_member's_sign": {"agree": 2, "disagree": 0}, "on_each_pair's_order": {"agree": 1, "disagree": 0}, "mean_difference": 0.065, "mean_absolute_difference_as_percent_of_the_mean_size": 9.0, "mean_absolute_difference_in_changes_between_members_as_percent_of_their_mean_size": 4.8}, "CCSD(T) on a cluster against r²SCAN+rVV10": {"on_each_member's_sign": {"agree": 2, "disagree": 0}, "on_each_pair's_order": {"agree": 1, "disagree": 0}, "mean_difference": 0.08, "mean_absolute_difference_as_percent_of_the_mean_size": 11.0, "mean_absolute_difference_in_changes_between_members_as_percent_of_their_mean_size": 28.6}, "RPBE against r²SCAN+rVV10": {"on_each_member's_sign": {"agree": 2, "disagree": 0}, "on_each_pair's_order": {"agree": 1, "disagree": 0}, "mean_difference": 0.445, "mean_absolute_difference_as_percent_of_the_mean_size": 61.4, "mean_absolute_difference_in_changes_between_members_as_percent_of_their_mean_size": 33.3}, "ωB97M-V on a cluster against r²SCAN+rVV10": {"on_each_member's_sign": {"agree": 2, "disagree": 0}, "on_each_pair's_order": {"agree": 1, "disagree": 0}, "mean_difference": 0.07, "mean_absolute_difference_as_percent_of_the_mean_size": 9.7, "mean_absolute_difference_in_changes_between_members_as_percent_of_their_mean_size": 19.0}}}, {"quantity": "the reaction energy, in eV", "methods_and_checks": ["Plane-wave PAW DFT on slabs in VASP 6.6.1, with no zero-point terms. A learned potential proposed the structures, r²SCAN+rVV10 converged them, and any other method is a single point on those. Where 17 saddles from the same search were set against experiments, mostly for small molecules on silicon and metals, r²SCAN+rVV10's energy from the gas was off by 0.38 eV on average (70% of their mean size), and too low in 16. Against seven measured activation energies of eliminations from silanes, halodisilanes and germanes in the gas, r²SCAN+rVV10 with zero-point terms was off by 0.18 eV on average (8%), and missed our mark on the changes between like reactions (0.28 eV off, or about 100% of their mean size). On those molecules ωB97M-V (7%) and CCSD(T) (5%) met our marks. The highest step of one atom's removal didn't predict the measured activation energies of eight whole etches of Si and SiO₂, and missed our mark. Three of those, all by halogens or their atoms, had a stage for which no path to a stable product was found, and the other five were off by 0.8 eV on average (about 80%). These checks, and any counts of repeated searches, are from calculations in our DFT code, another code. The quickest 26 of 28 steps that were searched afresh in both codes had the same sort of outcome, though in one a search found only a part of the path. Their r²SCAN+rVV10 barriers and other energies differed by a mean 0.018 eV (under 2%), and by at most 0.05 eV but for two reaction energies (0.13 and 0.28 eV), whose searches probably found different products. The other 2 weren't compared. RPBE has no dispersion term, so can put a state that dispersion binds, as it does a large adsorbed molecule, far too high. The methods' agreement is therefore also counted without it. A value “on a cluster” is a hybrid's on the slab, corrected to the named method on a cluster that is cut from it, and so isn't independent of that hybrid's."], "members": [{"member": "HF", "note": "Its own record lists a doubt. The bond may stay as a dative one, so this is an addition across it. It's to the lowest product found. The path's own is -0.02 eV in r²SCAN+rVV10.", "r²SCAN+rVV10": -0.09, "HSE06-D3(BJ)": 0.02, "rev-vdW-DF2": -0.04, "RPBE": 0.37}, {"member": "H₂O", "note": "Its own record lists a doubt. The bond may stay as a dative one, so this is an addition across it.", "r²SCAN+rVV10": 0.44, "CCSD(T) on a cluster": 0.53, "HSE06-D3(BJ)": 0.51, "rev-vdW-DF2": 0.47, "RPBE": 1.0, "ωB97M-V on a cluster": 0.5}], "agreement": {"margin": 0.03, "all methods but RPBE and CCSD(T) on a cluster and ωB97M-V on a cluster": {"on_each_member's_sign": {"agree": 1, "disagree": 0, "too_close_to_tell": 1}, "on_each_pair's_order": {"agree": 1, "disagree": 0}}, "all methods": {"on_each_member's_sign": {"agree": 1, "disagree": 1}, "on_each_pair's_order": {"agree": 1, "disagree": 0}}, "HSE06-D3(BJ) against r²SCAN+rVV10": {"on_each_member's_sign": {"agree": 1, "disagree": 0, "too_close_to_tell": 1}, "on_each_pair's_order": {"agree": 1, "disagree": 0}, "mean_difference": 0.09, "mean_absolute_difference_as_percent_of_the_mean_size": 34.0, "mean_absolute_difference_in_changes_between_members_as_percent_of_their_mean_size": 7.5}, "rev-vdW-DF2 against r²SCAN+rVV10": {"on_each_member's_sign": {"agree": 2, "disagree": 0}, "on_each_pair's_order": {"agree": 1, "disagree": 0}, "mean_difference": 0.04, "mean_absolute_difference_as_percent_of_the_mean_size": 15.1, "mean_absolute_difference_in_changes_between_members_as_percent_of_their_mean_size": 3.8}, "RPBE against r²SCAN+rVV10": {"on_each_member's_sign": {"agree": 1, "disagree": 1}, "on_each_pair's_order": {"agree": 1, "disagree": 0}, "mean_difference": 0.51, "mean_absolute_difference_as_percent_of_the_mean_size": 192.5, "mean_absolute_difference_in_changes_between_members_as_percent_of_their_mean_size": 18.9}}}]}